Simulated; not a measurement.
{"formula": "Ce3CdAlS7", "space_group": "P6_3", "property": "a calculation that gave no result", "of": {"calculation": "the dielectric response"}, "method": {"name": "the dielectric response, for the crystal as relaxed in r²SCAN", "program": "dft"}, "notes": ["Perturbation theory here doesn't take r²SCAN with spin. So this calculation moves atoms for the vibrations and the Born charges, and takes the electronic permittivity from HSE06, or failing that from PBEsol. It also repeats the whole in PBEsol, for comparison.", "The remaining notes are on the crystal's structure and ground state.", "r²SCAN leaves the 4f electron of trivalent Ce at the Fermi level, which can make an insulator a metal. A partly filled 4f shell has several states in r²SCAN, and a calculation can end in one that is up to 0.1 eV per atom above the lowest.", "r²SCAN can choose the wrong magnetic order, or give one to a crystal that really has none."], "caution": "The crystal's structure or ground state is in some doubt; see the notes after the results.", "structure": {"cell": {"a": 10.148, "c": 6.204}, "sites": [["Ce", "6c", 0.142, 0.3783, 0], ["Cd", "2a", 0, 0, 0.2911], ["Al", "2b", "1/3", "2/3", 0.421], ["S", "2b", "1/3", "2/3", 0.782], ["S", "6c", 0.0985, 0.2502, 0.556], ["S", "6c", 0.1018, 0.5809, 0.2712]], "relaxed_in": "r²SCAN", "starting_structure": "a calculated one from the Materials Project"}, "ground_state": {"method": "r²SCAN", "program": "dft", "energy_above_hull_meV_per_atom": 20, "magnetic_order": "ferromagnetic", "kind_of_order_is_decided_in_this_method": false}, "notes_on_the_results": {"notes": ["The electrons, or their response, did not reach self-consistency.", "The remaining notes are on the crystal's structure and ground state.", "The magnetic order is undecided, since the runs disagree on how the lowest states rank.", "Beside the open 4f shell of trivalent Ce, the gap in r²SCAN usually opens at the 4f levels, and one of this size was typically a third of HSE06's in our tests."]}, "run_times": {"this_calculation": ["r²SCAN finite-difference Γ-point phonons with their ground state, with its SCF unconverged, 2 runs (24 atoms, 45 k-points, spin-polarised): 3.0 to 6.0 min each on 16 vCPUs (Intel Xeon)."]}}